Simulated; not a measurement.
{"formula": "WCoP", "space_group": "Pnma", "property": "pair of antisites", "of": {"defect": "Co and W on each other's sites", "charge": 0}, "method": {"name": "r²SCAN supercell, relaxed in a fixed cell", "program": "dft", "known_error": "It wasn't checked against measurement; in our tests larger cells changed it by up to 0.52 eV, and may change it by more where the two atoms aren't neighbours or leave their sites."}, "notes": ["Two nearby atoms of unlike elements, from among Co and W, were exchanged in a supercell of 72 atoms that repeats every 9.6 Å, and all atoms were relaxed in the fixed cell.", "The values leave out spin–orbit coupling.", "The remaining notes are on the crystal's structure and ground state.", "r²SCAN puts the magnetic metals Cr, Fe and Co too low in energy beside many of their compounds, so one that has been made can seem unstable, most of all where that element is among its competing phases."], "structure": {"cell": {"a": 5.751, "b": 3.732, "c": 6.679}, "sites": [["W", "4c", 0.0333, 0.25, 0.1682], ["Co", "4c", 0.1396, 0.25, 0.569], ["P", "4c", 0.2681, 0.25, 0.8786]], "relaxed_in": "r²SCAN", "starting_structure": "a calculated one from the Materials Project"}, "values": {"energy_to_exchange_two_nearby_atoms_eV": 1.79}, "ground_state": {"method": "r²SCAN", "program": "dft", "energy_above_hull_meV_per_atom": 7, "magnetic_order": "none"}, "notes_on_the_results": {"notes": ["The cheapest pair is Co–W (2.76 Å), whose exchange takes 1.79 eV.", "The mean distance to the atoms that were nearest to each site goes from 2.25 to 2.36 Å with W on Co's site (4 P) and from 2.54 to 2.54 Å with Co on W's site (5 P, which end at 2.23 to 2.74 Å). Those atoms are each site's nearest before the swap, and needn't be so afterwards.", "The exchanged atoms' moments: Co +1.5 μB, against +0.0 on its own site. Each is counted in a sphere whose size follows the atom's shortest bond, so part of a change can come from that. It has a moment of 5.41 μB.", "A learned potential (PET-OMat) gave DFT its first guesses, and found no other low minimum by pushing the atoms around this pair, leaving aside any in which it goes back. Also relaxed: Co–W (2.73 Å), 0.04 eV higher; Co–W (2.75 Å), 0.14 eV higher."]}, "run_times": {"this_property": ["The learned potential PET-OMat, relaxations of a supercell with an antisite pair (72 atoms, 3 defect positions): 46 s on 16 vCPUs (AMD EPYC).", "r²SCAN relaxation in a fixed cell, 7 runs (72 atoms, 18 k-points): from 63 s (4 steps) to 4.7 min (spin-polarised, 6 steps) on 16 vCPUs (AMD EPYC), summing to 17 min.", "r²SCAN single point, 9 runs: from 49 s (12 atoms, 1,080 k-points) to 22 min (72 atoms, 180 k-points, spin-polarised) on 16 vCPUs (AMD EPYC), summing to 72 min.", "r²SCAN single point (12 atoms, 108 k-points): 23 s on 4 vCPUs (AMD EPYC).", "Together these used 24 vCPU-hours.", "Its runs, timed or not, include those on the perfect crystal."]}}